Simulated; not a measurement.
{"material": "A free film of monoclinic (P2₁/c) ZrO2 with (111) faces, 5 layers of cations thick, at its crystal's own lattice, with 2 × (O replaced by 2 F) on each face of the cell", "series": ["A free film of monoclinic (P2₁/c) ZrO2 with (111) faces, 5 layers of cations thick, at its crystal's own lattice, with both faces ended alike. What changes is the ending.", "A free film of a compound in the phase monoclinic (P2₁/c) with (111) faces, 5 layers of cations thick, at its crystal's own lattice, with 2 × (O replaced by 2 F) on each face of the cell. What changes is the compound.", "A free film of ZrO2 with faces that come from the fluorite cube's {111}, 5 layers of cations thick, at its crystal's own lattice, with 2 × (O replaced by 2 F) on each face of the cell. What changes is the phase and its face.", "A free film of monoclinic (P2₁/c) ZrO2 with (111) faces, 5 layers of cations thick, at its crystal's own lattice, with n × (O replaced by 2 F) on each face of the cell. What changes is the number n."], "method": "Plane-wave PAW DFT in VASP 6.6.1, with static nuclei and a 600 eV cutoff, on a neutral periodic film of Zr20O36F8 with 14 Å of vacuum and a dipole correction. It was cut from the crystal's r²SCAN+rVV10 structure (indexed on a cell of 5.130, 5.234 and 5.291 Å at 90.0°, 99.1° and 90.0°), with a face of 7.328 × 7.442 Å at 115.0°. Energies are on a 1×2 k-mesh that is shifted off Γ. Levels are on a 2×2 one with Γ, which can miss a band's edge, and so are HSE06's energies, as differences from r²SCAN+rVV10's. One-shot HSE06 is HSE06's energy and levels on r²SCAN+rVV10's orbitals, without self-consistency. There is no vibrational energy, substrate or electrode. The learned potential PET-MAD, with an electrostatic term of ours, relaxed 519 arrangements of a face on 1 cut of the crystal, with the inside held, and then 44 whole films. With its steps, r²SCAN+rVV10 relaxed 3 structures, and this is the lowest that keeps the phase. The others ended +0.20 and +0.27 eV from it. No larger cell was searched, and no other phase unless the film fell into it. Every atom was free, with no symmetry. The other functionals' values are single points on that structure and on its crystal's. By our own marks, a film keeps its phase if at most a twentieth of its middle layers' bonds break, as few are new, and as vectors they lie within 0.42 Å of the crystal's on average. A bond that moves by over 1.2 Å counts as broken.", "known_errors": ["We have no measured energy for this sort of ending.", "The crystals' ionisation energies in HSE06, one-shot or self-consistent, against 9 from photoemission on oxides and GaN: 7% off on average (our mark is 10%), and 3 are too large in size; the changes between them are 71% off (mark 50%), and 24 of 27 go the right way. This missed our marks.", "A search with twice the effort, from another seed, found a lower form, by over 0.02 J/m², in 3 of 34 films with an ending or moved ions that keep their phase. The largest gain was 0.09 J/m², or 8% of their mean surface energy.", "The records give the forms so found, but a film with no such start may have missed as much.", "In PBEsol, Quantum ESPRESSO's energies for each area differ from VASP's by 1.1% on average, in 82 of our bare films.", "On average over the 319 of our bare ZrO2 films that had both, one-shot HSE06 differs from self-consistent HSE06 by 0.2% in the energy for each area, +0.05 eV (+0.6%) in the ionisation energy and +0.12 eV (+2.4%) in the gap."], "thickness_at_the_crystal's_density_nm": 1.42, "r²SCAN+rVV10_phase": "Of the 56 bonds that its middle has as cut, it has broken 0, and it has made 0 new. As vectors they lie 0.03 Å from the crystal's. The coordination there is 6.8. So it keeps its phase.", "energies": {"about": "The film's energy over that of its crystal and the gases, for the area of its two faces, so it's their mean. The cell takes up 8 HF and gives off 4 H2O, as free molecules at 0 K.", "surface_energy_J_per_m2": {"r²SCAN+rVV10": 0.118, "r²SCAN": -0.057, "PBEsol": 0.019, "LDA": 0.083, "one-shot HSE06": -0.042}, "the_compound's_usual_phase": "monoclinic (P2₁/c)", "the_film's_energy_over_that_phase's_crystal_and_the_gases_meV_per_cation": {"r²SCAN+rVV10": 36.4, "r²SCAN": -17.7, "PBEsol": 5.9, "LDA": 25.5, "one-shot HSE06": -13.1}, "coverage": "4.05 × (O replaced by 2 F) per nm²", "energy_of_the_change_from_the_bare_film_eV": {"for": "each (O replaced by 2 F)", "r²SCAN+rVV10": -2.23, "r²SCAN": -2.155, "PBEsol": -1.949, "LDA": -2.215, "one-shot HSE06": -1.981, "methods_agree_on_the_sign": "yes"}}, "r²SCAN+rVV10_stress": {"about": "The film's stress beyond its crystal's, as the mean of its two faces. It's positive where a face would shrink, and x is along the cell's first axis.", "surface_stress_N_per_m": {"xx": 1.91, "yy": 1.36, "xy": -0.03}}, "levels_eV": {"the_top's_vacuum_over_the_bottom's": {"r²SCAN+rVV10": 0.0, "r²SCAN": 0.0, "PBEsol": 0.0, "LDA": 0.0}, "about_the_edges": "Against the vacuum beside each face. The film's own edges are its last filled and first empty levels, wherever in the film they lie. The crystal's edges are those of the bulk, placed by the mean potential at the middle layers' cations, so they leave out surface states and confinement.", "the_film's_own_edges": {"r²SCAN+rVV10": {"top": {"ionisation_energy": 8.48, "electron_affinity": 4.17}, "bottom": {"ionisation_energy": 8.48, "electron_affinity": 4.17}, "gap": 4.31}, "one-shot HSE06": {"top": {"ionisation_energy": 9.22, "electron_affinity": 3.73}, "bottom": {"ionisation_energy": 9.22, "electron_affinity": 3.73}, "gap": 5.49}}, "the_crystal's_edges": {"r²SCAN+rVV10": {"top": {"ionisation_energy": 8.46, "electron_affinity": 4.32}, "bottom": {"ionisation_energy": 8.46, "electron_affinity": 4.32}, "gap": 4.15}, "one-shot HSE06": {"top": {"ionisation_energy": 9.19, "electron_affinity": 3.88}, "bottom": {"ionisation_energy": 9.19, "electron_affinity": 3.88}, "gap": 5.31}}, "change_in_the_crystal's_ionisation_energy_from_the_bare_film_as_the_faces'_mean": {"r²SCAN+rVV10": 1.26, "one-shot HSE06": 1.26, "methods_agree_on_the_sign": "yes"}}, "r²SCAN+rVV10_structure": {"about": "Coordinations are Hoppe's effective ones, with their weighted bond lengths. An anion's charge is Bader's, with its hydrogens'. A face's anions are those down to 1.2 Å under its outer layer of cations.", "space_group_within_0.05_A": "P-1", "its_cut_leaves_two_like_faces": true, "the_crystal": {"coordination": 6.7, "bond_A": 2.143, "bader_charge_e": 2.67, "anions": ["4 O on 3 cations at 2.10 Å, -1.31 e", "4 O on 4 cations at 2.21 Å, -1.36 e"]}, "layers_of_cations_from_the_top": {"coordination": [6.0, 6.6, 6.8, 6.6, 6.0], "bond_A": [2.104, 2.141, 2.144, 2.141, 2.104], "bader_charge_e": [2.7, 2.67, 2.67, 2.67, 2.7]}, "spacings_between_them_A": [2.851, 2.84, 2.839, 2.851], "their_changes_from_the_crystal's_percent": [0.5, 0.0, 0.0, 0.5], "each_face's_anions_and_any_foreign_ones_inside": {"top": ["2 F on 1 cation at 1.91 Å, -0.69 e", "2 F on 2 cations at 2.14 Å, -0.76 e", "3 O on 3 cations at 2.13 Å, -1.30 e", "2 O on 4 cations at 2.20 Å, -1.35 e"], "bottom": ["2 F on 1 cation at 1.91 Å, -0.69 e", "2 F on 2 cations at 2.14 Å, -0.76 e", "3 O on 3 cations at 2.13 Å, -1.30 e", "2 O on 4 cations at 2.20 Å, -1.35 e"]}, "cell_A": [[7.328, 0.0, 0.0], [-3.15, 6.743, 0.0], [0.0, 0.0, 28.8]], "fractional_positions": {"F": "0.7369 0.4867 0.7572; 0.4286 0.6470 0.7480; 0.3224 0.2339 0.7393; 0.5424 0.0231 0.7219; 0.0214 0.1302 0.2781; 0.2414 0.9194 0.2607; 0.1352 0.5062 0.2520; 0.8269 0.6664 0.2428", "O": "0.9972 0.3432 0.7250; 0.9566 0.8629 0.7160; 0.1828 0.6893 0.6815; 0.5730 0.5061 0.6723; 0.1296 0.1666 0.6633; 0.7807 0.2759 0.6545; 0.6915 0.9074 0.6415; 0.3509 0.0119 0.6305; 0.9049 0.6730 0.6245; 0.2973 0.5057 0.6186; 0.5382 0.3357 0.5798; 0.9381 0.1707 0.5732; 0.4876 0.8255 0.5666; 0.1525 0.9362 0.5555; 0.0478 0.5597 0.5426; 0.7151 0.6702 0.5330; 0.2651 0.3320 0.5247; 0.6623 0.1600 0.5181; 0.9016 0.9932 0.4819; 0.2987 0.8212 0.4753; 0.8487 0.4831 0.4670; 0.5160 0.5935 0.4574; 0.4113 0.2170 0.4446; 0.0761 0.3277 0.4334; 0.6257 0.9825 0.4268; 0.0256 0.8176 0.4202; 0.2665 0.6475 0.3813; 0.6589 0.4803 0.3755; 0.2130 0.1413 0.3695; 0.8723 0.2458 0.3585; 0.7831 0.8774 0.3455; 0.4342 0.9866 0.3367; 0.9908 0.6471 0.3277; 0.3811 0.4639 0.3185; 0.6072 0.2903 0.2840; 0.5666 0.8100 0.2750", "Zr": "0.8376 0.0687 0.6981; 0.2519 0.9887 0.6979; 0.2920 0.4715 0.6978; 0.8529 0.5323 0.6965; 0.6246 0.6456 0.6057; 0.1821 0.7151 0.6009; 0.6550 0.1214 0.5958; 0.2168 0.1938 0.5919; 0.9849 0.3056 0.5043; 0.5501 0.3772 0.5027; 0.0137 0.7761 0.4973; 0.5789 0.8476 0.4957; 0.3470 0.9594 0.4081; 0.9087 0.0318 0.4042; 0.3816 0.4382 0.3991; 0.9392 0.5076 0.3943; 0.7109 0.6209 0.3035; 0.2717 0.6818 0.3022; 0.3120 0.1645 0.3021; 0.7263 0.0845 0.3019"}}, "run_times": ["a crystal's r²SCAN+rVV10 relaxation in VASP, with steps from PET-MAD (12 atoms): 274 s on 16 vCPUs (AMD EPYC).", "a search of the faces with the learned potential PET-MAD, 5 runs (60 to 64 atoms): 175 to 366 s each on 16 vCPUs (AMD EPYC, Intel Xeon).", "a film's r²SCAN+rVV10 relaxation in VASP, with steps from PET-MAD, 4 runs (60 to 64 atoms): 709 to 1,372 s each on 16 vCPUs (AMD EPYC).", "relaxations with the learned potential PET-MAD, 2 runs (60 to 64 atoms): 30 to 36 s each on 8 vCPUs (AMD EPYC, Intel Xeon).", "a film's single points in VASP, in r²SCAN+rVV10, r²SCAN, PBEsol and the LDA, with Bader's charges by critic2, 2 runs (60 to 64 atoms): 962 to 1,425 s each on 16 vCPUs (AMD EPYC, Intel Xeon).", "a film's one-shot HSE06 single point in VASP, after one in r²SCAN+rVV10 (64 atoms): 1,208 s on 32 vCPUs (AMD EPYC).", "a crystal's single points in VASP, in r²SCAN+rVV10, r²SCAN, PBEsol and the LDA, with Bader's charges by critic2 (12 atoms): 274 s on 8 vCPUs (AMD EPYC).", "a crystal's one-shot HSE06 single point in VASP, after one in r²SCAN+rVV10, 2 runs (12 atoms): 165 to 197 s each on 8 vCPUs (AMD EPYC, Intel Xeon).", "a crystal's single points in VASP, in r²SCAN+rVV10, r²SCAN, PBEsol and the LDA, with Bader's charges by critic2 (12 atoms): 179 s on 16 vCPUs (AMD EPYC).", "a film's one-shot HSE06 single point in VASP, after one in r²SCAN+rVV10 (60 atoms): 1,140 s on 16 vCPUs (AMD EPYC).", "a molecule's r²SCAN+rVV10 relaxation in VASP, and its single points in the other functionals, 2 runs (2 to 3 atoms): 457 to 496 s each on 16 vCPUs (AMD EPYC)."]}